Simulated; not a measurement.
{"formula": "SrRuO3", "space_group": "P2_1/m", "property": "phonon spectrum", "method": {"name": "harmonic phonons by finite displacements in r²SCAN", "program": "The DFT code for the forces and phonopy 4.13 for the interpolation, with our own scripts for the force constants and sums", "known_error": "In our tests of r²SCAN on magnetic insulators, mostly with a U, the highest optical frequency at Γ, without any longitudinal shift, was typically 1% from the measured one and at worst 35% (17 crystals), and the entropy, which lacks the spins' part, up to 22% too low (4)."}, "notes": ["The force constants are from frozen waves at 12 distinct wavevectors, on a superlattice that is at least 12 Å across.", "The LO–TO splitting is from Born charges and ε∞ found by perturbation theory with PBEsol+U, on the crystal as relaxed in PBEsol+U, with a U of 3.5 eV on Ru, so the longitudinal modes and the highest frequency are less sure than the rest.", "The optical frequencies at Γ are without the shift of the longitudinal modes.", "The sums over the modes are given whether or not the crystal survives to each temperature, and leave out anharmonicity, thermal expansion and the spins' part.", "An instability between the calculated wavevectors could be missed, as could a weak one to a uniform strain.", "The Debye temperature is that of a Debye spectrum with the same mean frequency, and can lie far from the usual one, which rests on the sound waves.", "Wavevectors q are in the reciprocal axes of the conventional cell.", "The remaining notes are on the crystal's structure and ground state.", "r²SCAN can choose the wrong magnetic order, or give one to a crystal that really has none."], "caution": "Some of these results are doubtful; see the notes after them.", "structure": {"cell": {"a": 6.19, "b": 3.241, "c": 6.656, "beta": 101.65}, "sites": [["Sr", "2e", 0.1771, 0.25, 0.2772], ["Ru", "2e", 0.6689, 0.25, 0.1635], ["O", "2e", 0.1388, 0.25, 0.8735], ["O", "2e", 0.5487, 0.25, 0.8483], ["O", "2e", 0.7573, 0.25, 0.4417]], "relaxed_in": "r²SCAN", "starting_structure": "a calculated one from the Alexandria database"}, "values": {"has_imaginary_modes": false, "highest_frequency_cm-1": 826, "optical_frequencies_at_gamma_cm-1": [106, 111, 112, 121, 132, 158, 166, 175, 199, 234, 251, 310, 314, 345, 366, 430, 464, 469, 472, 484, 484, 490, 494, 544, 550, 754, 781], "highest_longitudinal_frequency_at_gamma_cm-1": 826, "frequencies_at_zone_boundary_cm-1": {"q = (0, 0, 1/2)": [45, 81, 86, 90, 113, 115, 124, 149, 152, 161, 165, 206, 221, 249, 311, 314, 358, 358, 430, 465, 472, 478, 487, 490, 491, 495, 558, 569, 793, 817], "q = (1/2, 0, 0)": [55, 77, 86, 95, 117, 124, 127, 145, 162, 167, 183, 198, 222, 251, 310, 314, 351, 360, 442, 461, 463, 470, 481, 489, 501, 545, 550, 559, 769, 776], "q = (1/2, 0, 1/2)": [65, 84, 102, 107, 113, 129, 130, 145, 157, 170, 180, 184, 218, 246, 311, 314, 351, 368, 442, 464, 465, 467, 481, 501, 503, 518, 531, 573, 776, 798], "q = (1/2, 1/2, 1/2)": [98, 98, 119, 119, 158, 158, 178, 178, 233, 233, 244, 244, 281, 281, 317, 317, 384, 384, 418, 418, 456, 456, 462, 462, 493, 493, 534, 534, 743, 743], "q = (0, 1/2, 1/2)": [104, 104, 107, 107, 157, 157, 180, 180, 230, 230, 244, 244, 280, 280, 323, 323, 386, 386, 417, 417, 433, 433, 461, 461, 504, 504, 540, 540, 743, 743], "q = (1/2, 1/2, 0)": [107, 107, 119, 119, 159, 159, 193, 193, 223, 223, 245, 245, 284, 284, 318, 318, 378, 378, 423, 423, 452, 452, 460, 460, 493, 493, 530, 530, 742, 742], "q = (0, 1/2, 0)": [107, 107, 115, 115, 159, 159, 188, 188, 221, 221, 247, 247, 286, 286, 322, 322, 381, 381, 417, 417, 431, 431, 461, 461, 503, 503, 538, 538, 742, 742]}, "dispersion_cm-1": {"(ζ, 0, 0)": {"ζ = 0": [0, 0, 0, 106, 111, 112, 132, 150, 158, 166, 176, 221, 234, 251, 310, 314, 350, 366, 430, 464, 472, 478, 484, 490, 494, 543, 544, 558, 764, 781], "ζ = 1/4*": [34, 47, 73, 98, 108, 123, 127, 149, 160, 165, 183, 200, 237, 249, 310, 314, 350, 363, 435, 464, 469, 470, 484, 488, 499, 544, 547, 559, 766, 779], "ζ = 1/2": [55, 77, 86, 95, 117, 124, 127, 145, 162, 167, 183, 198, 222, 251, 310, 314, 351, 360, 442, 461, 463, 470, 481, 489, 501, 545, 550, 559, 769, 776]}, "(0, ζ, 0)": {"ζ = 0": [0, 0, 0, 106, 111, 112, 121, 134, 158, 166, 175, 199, 234, 251, 314, 325, 345, 366, 464, 469, 472, 484, 484, 490, 494, 544, 550, 596, 754, 781], "ζ = 1/4": [87, 91, 112, 121, 123, 146, 154, 168, 182, 195, 206, 232, 247, 250, 319, 325, 358, 371, 422, 425, 448, 468, 481, 486, 495, 534, 556, 567, 744, 763], "ζ = 1/2": [107, 107, 115, 115, 159, 159, 188, 188, 221, 221, 247, 247, 286, 286, 322, 322, 381, 381, 417, 417, 431, 431, 461, 461, 503, 503, 538, 538, 742, 742]}, "(0, 0, ζ)": {"ζ = 0": [0, 0, 0, 106, 111, 112, 121, 132, 158, 166, 199, 212, 234, 251, 310, 314, 347, 366, 430, 464, 472, 481, 484, 490, 494, 501, 544, 569, 781, 826], "ζ = 1/4*": [27, 45, 84, 98, 112, 114, 119, 133, 151, 162, 195, 205, 228, 249, 310, 314, 351, 364, 430, 464, 472, 480, 485, 490, 494, 496, 552, 569, 786, 822], "ζ = 1/2": [45, 81, 86, 90, 113, 115, 124, 149, 152, 161, 165, 206, 221, 249, 311, 314, 358, 358, 430, 465, 472, 478, 487, 490, 491, 495, 558, 569, 793, 817]}}, "density_of_states": {"bin_width_cm-1": 50, "percent_of_modes": [1, 4, 17, 11, 11, 3, 7, 7, 7, 14, 7, 4, 0, 0, 2, 4, 0]}, "mean_frequency_cm-1": 335, "mean_frequency_by_element_cm-1": {"Sr": 147, "Ru": 252, "O": 426}, "debye_temperature_of_the_mean_frequency_K": 643, "widest_gap_cm-1": 143, "branch_groups": [{"branches": 14, "range_cm-1": [0, 288], "kinetic_energy_percent": {"Sr": 42, "Ru": 32, "O": 26}}, {"branches": 2, "range_cm-1": [308, 333], "kinetic_energy_percent": {"O": 73, "Ru": 24}}, {"branches": 2, "range_cm-1": [345, 386], "kinetic_energy_percent": {"O": 91}}, {"branches": 10, "range_cm-1": [396, 596], "kinetic_energy_percent": {"O": 93}}, {"branches": 2, "range_cm-1": [739, 826], "kinetic_energy_percent": {"O": 90, "Ru": 10}}], "zero_point_energy_meV_per_atom": 62.4, "vibrational_free_energy_meV_per_atom": {"50 K": 62, "100 K": 61, "200 K": 51, "298 K": 33, "600 K": -57, "1000 K": -232}, "vibrational_entropy_J_per_K_mol_atoms": {"50 K": 1.3, "100 K": 5.1, "200 K": 13.5, "298 K": 20.6, "600 K": 35.8, "1000 K": 48.0}, "isochoric_heat_capacity_J_per_K_mol_atoms": {"50 K": 3.1, "100 K": 8.4, "200 K": 15.8, "298 K": 19.6, "600 K": 23.3, "1000 K": 24.3}, "isochoric_specific_heat_at_298_K_J_per_g_K": 0.414, "mean_on_site_force_constant_N_per_m": {"Sr": 128, "Ru": 503, "O": 198}, "rms_displacement_along_one_axis_at_298_K_Å": null, "rms_displacement_along_one_axis_at_0_K_Å": null, "rms_displacement_by_axis_at_298_K_Å": null}, "measured": ["Measured on SrRuO3 (orthorhombic distorted perovskite, Pnma): Debye temperature 368 K (ceramic, calorimetric, thermal relaxation calorimetry).", "Measured on SrRuO3 (Pnma): Debye temperature 448 K (polycrystal, from elastic constants, speeds of sound)."], "ground_state": {"method": "r²SCAN", "program": "dft", "energy_above_hull_meV_per_atom": 67, "magnetic_order": "antiferromagnetic"}, "notes_on_the_results": {"notes": ["No mode is imaginary at the wavevectors that were calculated. Between them the interpolation dips to 17i cm⁻¹ in a few modes, which is probably its own error. Calculated directly at q = (1/4, 0, −1/8), where it gave 17i, the lowest mode is 33 cm⁻¹.", "The zone's boundary is listed only where a wave doubles the cell. The softest mode there has 45% of its kinetic energy on Sr, 40% on Ru and 15% on O, and moves the atoms mostly along a.", "The displacements are unsettled and may be far off, and the sums at 50 to 200 K are less sure than the rest, since they rest on the longest waves, which the interpolation makes too soft.", "The forces are those of its calculated antiferromagnetic order at 0 K.", "The dispersion's lines are in the reciprocal axes of the conventional cell, and run from Γ up to the wave that doubles the primitive cell. A point with * is interpolated, which is least sure for the lowest branches, and can make a real mode imaginary. At ζ = 0 the longitudinal modes have their shift for that direction. Here the interpolation may well make the lowest modes too soft.", "The remaining notes are on the crystal's structure and ground state.", "The crystal lies 67 meV per atom above another structure of this formula, one from the Materials Project in space group Pnma.", "Without a U, the gap in r²SCAN of a compound with moments on an open d shell can be several times too narrow.", "The ground state leaves out spin–orbit coupling, which is strong on Ru, and can change or remove the moments, and with them the order and any gap."]}, "run_times": {"this_property": ["r²SCAN single point, 126 runs (spin-polarised): from 18 s (20 atoms, 96 k-points) to 3.4 min (80 atoms, 24 k-points) on 16 vCPUs, summing to 3.2 h.", "PBEsol+U single point, 4 runs (20 atoms, spin-polarised): from 11 s (18 k-points, light settings) to 25 s (40 k-points) on 4 vCPUs (AMD EPYC), summing to 67 s.", "PBEsol+U single point (20 atoms, 144 k-points, spin-polarised): 14 s on 16 vCPUs (AMD EPYC).", "PBEsol+U search for the lowest filling of the orbitals, 2 runs (20 atoms, 15 k-points, spin-polarised, light settings): 8 to 15 s each on 4 vCPUs (AMD EPYC).", "PBEsol+U relaxation (20 atoms, 40 k-points, spin-polarised, 7 steps): 17 s on 16 vCPUs (AMD EPYC).", "PBEsol+U single point with band energies, 3 runs (20 atoms, 144 k-points, spin-polarised): from 11 s (bands at 24 k-points) to 23 s (bands at 84 k-points) on 16 vCPUs (AMD EPYC), summing to 52 s.", "PBEsol+U DFPT permittivity and Born charges with their ground state (20 atoms, 60 k-points, 120-point k-mesh for the field's response in a reduced basis, spin-polarised): 3.9 min on 16 vCPUs (AMD EPYC).", "phonopy, phonon spectrum and thermal properties from given force constants (10 atoms): 4 s on 4 vCPUs (AMD EPYC).", "phonopy, phonon density of states from given force constants (10 atoms): 3 s on 4 vCPUs (AMD EPYC).", "phonopy, phonon dispersion from given force constants (10 atoms): 2 s on 4 vCPUs (AMD EPYC).", "Together these used 53 vCPU-hours."]}}